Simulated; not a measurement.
{"formula": "NpSe3", "space_group": "P2_1/m", "property": "magnetic ground state among collinear orders", "method": {"name": "r²SCAN+rVV10", "program": "dft", "known_error": "On compounds of Ce, Yb and the actinides in our tests, it told rightly whether a magnet has a net moment or is an antiferromagnet in 29 of 41, and gave moments to 30 of 43 that have no magnetic order."}, "notes": ["The moments are spins alone, and a site's is that within a sphere whose radius is about 0.4 of its atom's shortest bond.", "A label such as Se1 counts that element's sites, in the structure's order.", "The values with spin–orbit coupling rest on a further run, with no atom moved and the spins started along c. All the others leave it out.", "A partly filled 5f shell has several states in r²SCAN, and a calculation can end in one that is up to 0.1 eV per atom above the lowest, with another gap and another ranking of the magnetic orders.", "The moments on neptunium are the spins alone, without the orbital moment, which opposes the spin and is usually as large or larger. The real moments on neptunium, and their order, may be quite different, or they may vanish.", "r²SCAN puts the filled 5f levels of neptunium too high and the empty ones too low, which can close a gap.", "r²SCAN+rVV10 can give a metal moments that are too large, or that the real one lacks, and can choose the wrong order."], "caution": "Some of these results are doubtful; see the notes after them.", "values": {"magnetic_order": "antiferromagnetic", "kind_of_order_is_decided_in_this_method": false, "net_moment_μB_per_formula_unit": 0.0, "site_moments_μB": {"Np": [3.07, -3.07], "Se1": [0.05, -0.05], "Se2": [0.05, -0.05], "Se3": [0.09, -0.09]}, "with_spin_orbit": {"sizes_of_spin_moments_μB": {"Np": 2.91}}, "without_it_on_the_same_k_points": {"sizes_of_spin_moments_μB": {"Np": 3.07}}, "list_of_orders": [{"order": "the ground state's order (spins opposed in none of the Np–Np pairs at 4.11 Å, none at 4.52 Å, none at 5.64 Å and 1/3 at 6.98 Å)", "energy_meV_per_magnetic_atom": -0.7}, {"order": "parallel spins", "energy_meV_per_magnetic_atom": 0}, {"order": "spins opposed in none of the Np–Np pairs at 4.11 Å, half at 4.52 Å, all at 5.64 Å and 2/3 at 6.98 Å", "energy_meV_per_magnetic_atom": 8.7}, {"order": "spins opposed in none of the Np–Np pairs at 4.11 Å, half at 4.52 Å, all at 5.64 Å and all at 6.98 Å", "energy_meV_per_magnetic_atom": 8.9}]}, "structure": {"cell": {"a": 5.638, "b": 4.106, "c": 9.44, "beta": 97.5}, "sites": [["Np", "2e", 0.2172, 0.25, 0.3465], ["Se", "2e", 0.0367, 0.25, 0.8285], ["Se", "2e", 0.6248, 0.25, 0.8401], ["Se", "2e", 0.7352, 0.25, 0.4367]], "relaxed_in": "r²SCAN+rVV10", "starting_structure": "a calculated one from the Materials Project"}, "ground_state": {"method": "r²SCAN+rVV10", "program": "dft", "energy_above_hull_meV_per_atom": 14}, "notes_on_the_results": {"notes": ["By their coarse meshes of k-points, the list's energies can be several meV off.", "The magnetic order is undecided, since the lowest states are too close to rank with confidence. One of them has a net moment of 3.0 μB per formula unit, and the values are for another. Spins are parallel out to 5.64 Å, and opposed in 1/3 of the Np–Np pairs at 6.98 Å and in none at 7.36 Å. The spins form (001) layers 2.9 to 6.5 Å apart, two up and two down. The pairs that Se bridges at over 140° are Np–Se–Np at 5.64 Å (147°), all parallel.", "This is the lowest state found from 11 collinear starts. The list's distances and energies, per Np, are from rougher runs with fewer k-points, on the structure relaxed from parallel spins. With the full k-points, and relaxed only where that promised a gain, this state lies 0.6 meV per Np below parallel spins. Relaxing this order promised next to no gain, so its structure is the one to which the parallel start relaxed. The list leaves out further states, from +9.2 up.", "The ground state's bands, in r²SCAN+rVV10, touch or overlap only slightly, and that functional can close a real gap.", "Spin–orbit coupling takes the ground state's density of states at the Fermi level from 0.10 to 0.00 per eV per atom."]}}